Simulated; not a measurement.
{"formula": "Mg2NiO3", "space_group": "C2/m", "property": "magnetic ground state among collinear orders", "method": {"name": "r²SCAN+U (U = 2.4 eV on Ni)", "program": "dft", "known_error": "On oxides and halides with a U in our tests, it told rightly whether a magnet has a net moment or is an antiferromagnet in 158 of 184, missed measured ordered moments by 0.3 μB on average, and gave an order to 10 of 11 that really have none. Its competing phases and elements may have used one too. Put on one zero, their energies agreed within 0.13 meV per atom in nine of ten, but about one magnetic run in fifty ended in another state."}, "notes": ["The moments are spins alone, and a site's is that within a sphere whose radius is about 0.4 of its atom's shortest bond.", "A label such as O1 counts that element's sites, in the structure's order.", "In our tests on oxides of divalent Mn or Ni, the gap in r²SCAN with a U was mostly too narrow, by up to 1.8 eV."], "caution": "Some of these results are doubtful; see the notes after them.", "structure": {"cell": {"a": 5.144, "b": 8.91, "c": 5.127, "beta": 109.53}, "sites": [["Mg", "2a", 0, 0, 0], ["Mg", "2d", 0, 0.5, 0.5], ["Mg", "4g", 0, 0.3317, 0], ["Ni", "4h", 0, 0.1664, 0.5], ["O", "4i", 0.2524, 0, 0.7525], ["O", "8j", 0.25, 0.3341, 0.7524]], "relaxed_in": "r²SCAN+U (U = 2.4 eV on Ni)", "starting_structure": "a calculated one from the Alexandria database"}, "values": {"magnetic_order": "antiferromagnetic", "kind_of_order_is_decided_in_this_method": true, "net_moment_μB_per_formula_unit": 0.0, "site_moments_μB": {"Ni": [1.69, -1.69], "O1": [0.08, -0.08], "O2": [0.08, -0.08]}, "list_of_orders": [{"order": "the ground state's order (spins opposed in none of the Ni–Ni pairs at 2.97 Å, all at 5.13 Å and none at 5.14 Å)", "energy_meV_per_magnetic_atom": -1.9}, {"order": "parallel spins", "energy_meV_per_magnetic_atom": 0}, {"order": "spins opposed in 1/3 of the Ni–Ni pairs at 2.97 Å, none at 5.13 Å and 2/3 at 5.14 Å", "energy_meV_per_magnetic_atom": 0.3}, {"order": "spins opposed in 1/3 of the Ni–Ni pairs at 2.97 Å, 1/4 at 5.13 Å and 2/3 at 5.14 Å", "energy_meV_per_magnetic_atom": 0.4}, {"order": "spins opposed in all of the Ni–Ni pairs at 2.97 Å, half at 5.13 Å and none at 5.14 Å", "energy_meV_per_magnetic_atom": 5.6}]}, "ground_state": {"method": "r²SCAN+U", "program": "dft", "energy_above_hull_meV_per_atom": 7}, "notes_on_the_results": {"notes": ["By their coarse meshes of k-points, the list's energies can be several meV off.", "Spins are parallel out to 2.97 Å, and opposed in all of the Ni–Ni pairs at 5.13 Å and in none at 5.14 Å. The spins form alternating (001) layers, 4.8 Å apart.", "This is the lowest state found from 13 collinear starts. The list's distances and energies, per Ni, are from rougher runs with fewer k-points, on the structure relaxed from parallel spins. With the full k-points, and relaxed only where that promised a gain, this state lies 1.9 meV per Ni below parallel spins. Relaxing this order promised next to no gain, so its structure is the one to which the parallel start relaxed. The list leaves out further states, from +0.7 up."]}}